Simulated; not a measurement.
{"formula": "BaCaMgP2", "space_group": "Cmc2_1", "property": "Seebeck coefficient against doping and temperature", "of": {"carriers": "electrons"}, "method": {"name": "Boltzmann equation at a constant relaxation time, on HSE06's bands with spin–orbit coupling, as our own script fitted them to its levels and r²SCAN's", "program": "The DFT code and BoltzTraP2 26.3.1", "known_error": "In our only tests with gaps over 1 eV in r²SCAN, on three oxides and TiCoSb, whose gaps reach 2.2 eV, it fell short of all 14 measured coefficients, typically by a third. Our checks add no k-points between the lines that a note describes, so a value can occasionally be off by several times what they show, above all where many bands cross near an edge, as in a supercell."}, "notes": ["Each mass is that of one parabolic band with as many electrons and the same conductivity or Seebeck coefficient.", "The values without an axis are for grains of all orientations side by side.", "While one sign of carrier conducts, the coefficient depends on how the relaxation time changes with energy, and not on its length. The second set of values has scattering in proportion to the density of states, which in doped crystals missed measurements by more, nearly always falling short, and sometimes had the wrong sign.", "Doping only moves the Fermi level in the static crystal's bands, which is crude at 10²¹ per cm³. Phonon drag and polarons are left out, and whether the crystal can be so doped or so heated isn't calculated."], "caution": "The crystal's structure or ground state is in some doubt; see the notes after the results.", "values": {"net_doping_per_cm3": [1e+18, 1e+19, 1e+20, 1e+21], "seebeck_coefficient_microvolt_per_K": {"300 K": [-396, -206, -66, -31], "600 K": [-490, -295, -128, -59], "900 K": [-556, -360, -184, -87]}, "seebeck_coefficient_with_scattering_by_density_of_states_microvolt_per_K": {"300 K": [-349, -162, -36, -13], "600 K": [-434, -239, -71, -2], "900 K": [-484, -287, -105, -3]}, "seebeck_coefficient_by_axis_microvolt_per_K": {"a": {"300 K": [-396, -206, -67, -30], "600 K": [-491, -296, -128, -57], "900 K": [-556, -360, -183, -82]}, "b": {"300 K": [-396, -205, -63, 27], "600 K": [-483, -288, -112, null], "900 K": [-532, -335, -149, null]}, "c": {"300 K": [-394, -204, -65, -44], "600 K": [-492, -298, -137, -80], "900 K": [-573, -378, -210, -114]}}, "conductivity_over_relaxation_time_1e18_per_ohm_m_s": {"300 K": [0.076, 0.76, 6.9, 41], "600 K": [0.071, 0.71, 6.5, 40], "900 K": [0.064, 0.64, 5.9, 38]}, "conductivity_over_relaxation_time_by_axis_1e18_per_ohm_m_s": {"a": {"300 K": [0.16, 1.6, 14, 83], "600 K": [0.15, 1.5, 14, 82], "900 K": [0.13, 1.3, 12, 78]}, "b": {"300 K": [0.031, 0.31, 2.8, 6.2], "600 K": [0.029, 0.28, 2.5, 6.3], "900 K": [0.024, 0.24, 2.1, 6.2]}, "c": {"300 K": [0.039, 0.39, 3.4, 32], "600 K": [0.036, 0.36, 3.3, 31], "900 K": [0.034, 0.34, 3.2, 30]}}, "undoped_seebeck_coefficient_microvolt_per_K": {"600 K": -283, "900 K": -234}, "undoped_seebeck_coefficient_with_scattering_by_density_of_states_microvolt_per_K": {"600 K": -627, "900 K": -484}, "undoped_seebeck_coefficient_by_axis_microvolt_per_K": {"a": {"600 K": -994, "900 K": -699}, "b": {"600 K": -411, "900 K": -346}, "c": {"600 K": 656, "900 K": 422}}, "undoped_conductivity_over_relaxation_time_1e18_per_ohm_m_s": {"600 K": 6.5e-06, "900 K": 0.001}, "undoped_conductivity_over_relaxation_time_by_axis_1e18_per_ohm_m_s": {"a": {"600 K": 9.5e-06, "900 K": 0.0016}, "b": {"600 K": 2.4e-06, "900 K": 0.00035}, "c": {"600 K": 7.5e-06, "900 K": 0.0012}}, "undoped_carriers_of_each_sign_per_cm3": {"600 K": 56000000000000.0, "900 K": 1e+16}, "fermi_level_above_the_conduction_band_bottom_eV": {"300 K": [-0.05, 0.02, 0.15, 0.46], "600 K": [-0.17, -0.04, 0.13, 0.45], "900 K": [-0.3, -0.12, 0.09, 0.43]}, "conductivity_mass_in_electron_masses": {"300 K": [0.37, 0.37, 0.41, 0.69], "600 K": [0.4, 0.4, 0.43, 0.71], "900 K": [0.44, 0.44, 0.48, 0.73]}, "seebeck_mass_in_electron_masses": {"300 K": [0.47, 0.47, 0.49, 1.0], "600 K": [0.49, 0.49, 0.53, 1.0], "900 K": [0.54, 0.55, 0.6, 1.0]}, "highest_power_factor_over_relaxation_time_1e10_W_per_m_K2_s": {"300 K": 4.3, "600 K": 14, "900 K": 29}, "doping_at_that_power_factor_per_cm3": {"300 K": 7e+20, "600 K": 8e+20, "900 K": 1e+21}, "seebeck_coefficient_at_that_power_factor_microvolt_per_K": {"300 K": -37, "600 K": -65, "900 K": -87}, "with_a_coefficient_of_at_least_100_microvolt_per_K": {"highest_power_factor_over_relaxation_time_1e10_W_per_m_K2_s": {"300 K": 3.6, "600 K": 11, "900 K": 28}, "doping_at_that_power_factor_per_cm3": {"300 K": 3e+19, "600 K": 2e+20, "900 K": 6e+20}, "seebeck_coefficient_at_that_power_factor_microvolt_per_K": {"300 K": -134, "600 K": -100, "900 K": -101}}, "gap_of_these_bands_eV": 1.38}, "structure": {"cell": {"a": 4.34, "b": 17.305, "c": 6.976}, "sites": [["Ba", "4a", 0, 0.1988, 0], ["Ca", "4a", 0, 0.0271, 0.2953], ["Mg", "4a", 0, 0.4078, 0.131], ["P", "4a", 0, 0.1617, 0.5381], ["P", "4a", 0, 0.4469, 0.5028]], "relaxed_in": "r²SCAN+rVV10", "starting_structure": "a calculated one from the Open Quantum Materials Database"}, "ground_state": {"method": "r²SCAN+rVV10", "program": "dft", "energy_above_hull_meV_per_atom": 0, "magnetic_order": "none"}, "notes_on_the_results": {"notes": ["The bands are r²SCAN's, corrected by a fit to HSE06's own levels at 42 k-points. Near the edges the fit misses a point that is left out of it by about 6 meV, on average.", "The bands have a gap of 1.38 eV, against a gap of 1.07 eV in r²SCAN with spin–orbit coupling.", "Within 0.3 eV of their bottom, the conduction bands have minima at the zone-boundary point k = (0, 1, 0) (one valley). Here k is in the reciprocal axes of the conventional cell. Valleys with a barrier of under 15 meV between them count as one. Where two bands cross, the interpolation can make the crossing look like a valley.", "The sums count the calculated bands' states within 1.2 eV of the band edges, with BoltzTraP2's limit on the Fermi function's argument (fd._FD_XMAX) set to 60. For the second set, our script finds the mean squared velocity at each energy in bins of 0.005 meV, on up to eight randomly shifted k-meshes.", "BoltzTraP2 interpolated the bands from 364 k-points that symmetry leaves distinct, and misses further points near the edges by about 1 meV. The crystal's lattice planes lie up to 8.7 Å apart, so each k-point near a band edge was put on a line of 12 across the zone, at right angles to those planes. As a check, the sums were repeated with lines of half as many, and with a Fourier series that is smoother from one line to the next, each time with other random shifts. That changes the given tables of Seebeck coefficients and conductivities by 4% or less, with a coefficient's size taken as at least 86 μV/K and at most 500. Any that it changes by over 5%, or doesn't give, is null, as is an axis's coefficient wherever its conductivity is. So is any mass or power factor that rests on one, or itself changes by over 10%, or whose best doping isn't settled.", "The undoped values hang on the gap, and the coefficient above all on the assumption that electrons and holes have the same relaxation time. At 600 and 900 K they hold only for a perfect crystal, since a real one's defects can outnumber so few carriers. At 300 K so few carriers cross the gap that they aren't given.", "The highest power factor is sought among the dopings of 10¹⁷ to 10²¹ per cm³ that give the coefficient the carriers' own sign, and leave the Fermi level within 0.5 eV of the gap. At 900 K it is still rising at one of those limits. At 300, 600 and 900 K its coefficient is under 100 μV/K in size, so the carriers' own conduction of heat would leave a poor thermoelectric.", "The remaining notes are on the crystal's structure and ground state.", "At its size, the gap in r²SCAN+rVV10 is typically 20 to 40% too narrow, by our tests, and can be under half the real one."]}, "run_times": {"this_property": ["r²SCAN single point, 2 runs (10 atoms): 8 s (40 k-points) and 17 s (162 k-points) on 4 vCPUs (AMD EPYC).", "r²SCAN single point with band energies, 2 runs (10 atoms, 40 k-points): 10 s (bands at 8 k-points) and 21 s (bands at 63 k-points) on 4 vCPUs (AMD EPYC).", "r²SCAN+SOC single point with band energies, 5 runs (10 atoms, 40 k-points): from 10 s (bands at 12 k-points) to 31 s (bands at 94 k-points) on 16 vCPUs (AMD EPYC), summing to 1.7 min.", "Gaussian-process model of a hybrid's correction to the bands, 3 runs: 1 to 2 s each on 4 vCPUs (AMD EPYC), summing to 5 s.", "HSE06+SOC single point with band energies, 2 runs (10 atoms, 36 k-points, light settings): 2.0 min (bands at 12 k-points) and 2.9 min (bands at 18 k-points) on 16 vCPUs (AMD EPYC).", "r²SCAN+SOC single point with band energies (10 atoms, 40 k-points, bands at 164 k-points): 1.9 min on 16 vCPUs (Intel Xeon).", "BoltzTraP2, band interpolation and Boltzmann transport, 3 runs (10 atoms, 16 bands): from 15 s to 15 s (both of those: 364 irreducible k-points) on 4 vCPUs (AMD EPYC), summing to 45 s.", "BoltzTraP2, band interpolation and search for valleys (10 atoms, 16 bands, 206 irreducible k-points): 4 s on 4 vCPUs (AMD EPYC).", "Together these used 2.4 vCPU-hours."]}}